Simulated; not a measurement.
{"material": "P6/mmm AlB₂(0001) on P4/mmm MnIr(112)", "family": "joints between two conductors", "design": {"substrate": "MnIr", "film": "AlB2", "fit": 1}, "method": "One abrupt interface between two stoichiometric slabs in vacuum, at 0 K, with the film strained to the substrate. Indices are on the axes of each space group's standard setting. Each crystal was relaxed beforehand in r²SCAN+rVV10 in VASP. The learned potential PET-MAD ranked its faces and endings, and with D3 chose the arrangement, and but for magnetic metals and some other magnets set the film's thinning and inner displacements and each slab's far face, which DFT holds as they are. r²SCAN+rVV10 in our DFT code (PAW, 480 eV, dipole correction) relaxed up to 6 Å on each side of the interface, and the same atoms of each slab alone, for up to three pairs of endings. The values are those of the pair with the highest work of separation less the cost of its two cuts, which is the potential's less what the bare slabs gain in DFT.", "check_against_measurements": {"summary": "The works were compared with published values for 30 pairs. The 6 pairs of solid elements, whose values rest on estimated surface energies, were 0.27 J/m² off (root mean square), but the 24 of a metal on a carbide, nitride or boride, mostly measured as liquid drops and then raised by 28% (the median by which the solid metals' calculated surface energies exceed their liquids' measured surface tensions), were 1.3 J/m² too high on average, and their differences hardly beat predicting none (1.15 against 1.26 J/m²). The work functions of 41 faces, nearly all of elements, were 0.31 eV off, and 0.11 eV too low on average. Works between other compounds, and the distance, are unchecked. About a fifth of the library was added after this comparison: most of its magnets, ordered alloys and semimetals, every crystal of over 24 atoms, and those with Pr, Nd or a noble gas.", "properties": {"work of separation": {"bar": "missed, with an error in a change of 1.18 J/m², against a bar of 0.45 and 1.44 for predicting no change", "least_change_taken_as_resolved": "1.45 J/m²"}, "contact potential": {"bar": "missed, with an error in a change of 0.41 eV, against a bar of 0.30 and 0.82 for predicting no change", "least_change_taken_as_resolved": "0.45 eV"}}}, "warnings": ["r²SCAN often makes a magnetic metal's moments too large, as it may MnIr's.", "Nothing tests how far the two crystals would react in time, or whether this interface could be grown. Other faces, endings or oxygen contents can give very different values."], "caution": "Some of these results are doubtful; see the notes after them.", "substrate": {"formula": "MnIr", "space_group": "P4/mmm", "lattice_lengths_A": [2.728, 2.728, 3.598], "face": "(112)", "cells_in_the_ending": 1, "outer_planes_before_relaxing": "MnIr, MnIr at 1.3 Å, MnIr at 2.6 Å", "on_the_relaxed_bare_face": "each element's outermost atom lies at a depth of 0.0 Å for Mn and 0.2 Å for Ir", "bare_work_function_eV": 4.33}, "film": {"formula": "AlB2", "space_group": "P6/mmm", "lattice_lengths_A": [2.988, 2.988, 3.265], "face": "(0001)", "cells_in_the_ending": 1, "outer_planes_before_relaxing": "Al, B₂ at 1.6 Å", "on_the_relaxed_bare_face": "each element's outermost atom lies at a depth of 0.0 Å for Al and 2.1 Å for B", "note": "The lattice lengths are the unstrained crystal's, and the bare levels the strained film's.", "bare_work_function_eV": 4.08}, "fit": "8 cells of AlB₂(0001) on 3 of MnIr(112), with [1-100] along [11-1], in 61.1 Å² and 150 atoms; the film is strained by +1.9% and −3.2% in the plane and +0.4% along its normal", "values": {"work_of_separation_J_per_m2": 4.52, "shortest_distance_across_A": 2.38, "contact_potential_eV": -0.26}, "standard_errors": {}, "definitions": {"work_of_separation_J_per_m2": "The energy to part the interface into two relaxed slabs, with the film still strained.", "shortest_distance_across_A": "The shortest distance between an atom of the substrate and one of the film.", "contact_potential_eV": "The film's work function less the substrate's, on the bare faces that join."}, "search": ["the learned potential PET-MAD, with D3's dispersion, relaxed 32 placings of 2 pairs of endings, and has a work of separation of 4.95 J/m² for this one", "MnIr ends, before relaxing and in one cell of its face, in MnIr, MnIr at 1.3 Å, MnIr at 2.6 Å", "AlB₂ ends, before relaxing and in one cell of its face, in Al, B₂ at 1.6 Å", "MnIr's (112) is (101) on the fcc-like axes that are often used for it", "the potential has no spin, and was given V in place of Mn", "in the search, magnetic MnIr kept its bulk's structure throughout"], "other_endings": ["in the same DFT with AlB₂ ending in B₂, Al at 1.6 Å, which ranks 0.74 J/m² behind: contact potential +1.72 eV and work of separation 3.78 J/m², with a bare work function of 6.06 eV for AlB₂ and B–Ir nearest across (its joined cell's furthest atom, of B, moved 0.33 Å)"], "bonding": "shortest distance across 2.38 Å (Al–Ir, the film's atom first); contacts within 1.17 times their covalent radii and 0.7 Å of both atoms' shortest: Al–Ir 21.3 per nm² at 2.38–2.56 Å, Al–Mn 19.6 per nm² at 2.52–2.87 Å", "magnetism": ["bulk MnIr is antiferromagnetic, with 3.4 µB on Mn, which came lowest from 6 collinear starts in VASP's r²SCAN before it was relaxed, by 252 meV for each magnetic atom; longer and non-collinear orders weren't tried, and the real crystal's may differ", "in our DFT code's spheres, which differ from VASP's, its magnetic atoms nearest the interface have 3.3 to 3.8 µB on Mn, against 4.0 µB on Mn at the bare face; inside the slab they have 3.3 to 3.4 µB on Mn", "MnIr's cells are counted as magnetic ones, and its slab's moments needn't cancel", "with spins started as in the bulk, the joined cell has 11.3 µB, and its parts 11.5"], "moments_of_the_structures_atoms_bohr_magnetons": [3.98, -0.01, -3.57, 0.03, 3.39, -0.02, -3.4, -0.01, 3.34, -0.02, -3.4, 0.0, 3.44, 0.04, -3.6, 0.07, 3.81, 0.08, 3.98, -0.01, -3.57, 0.03, 3.38, -0.01, -3.39, -0.01, 3.35, -0.02, -3.35, -0.01, 3.43, 0.01, -3.45, 0.13, 3.3, 0.07, 3.98, -0.01, -3.57, 0.03, 3.38, -0.01, -3.4, -0.01, 3.35, -0.02, -3.4, 0.0, 3.43, 0.01, -3.6, 0.07, 3.3, 0.07, 0.0, 0.0, -0.0, 0.0, -0.0, -0.0, 0.0, -0.0, -0.0, -0.0, -0.0, -0.02, 0.0, 0.0, 0.0, 0.0, -0.0, 0.0, 0.0, -0.0, -0.0, -0.0, -0.0, -0.04, 0.0, 0.0, -0.0, 0.0, -0.0, -0.0, -0.0, -0.0, -0.0, 0.0, -0.01, -0.02, 0.0, 0.0, -0.0, 0.0, 0.0, -0.0, 0.0, 0.0, -0.0, -0.0, -0.0, -0.02, 0.0, 0.0, -0.0, 0.0, -0.0, -0.0, -0.0, -0.0, -0.0, 0.0, -0.0, -0.02, -0.0, 0.0, -0.0, 0.0, 0.0, -0.0, 0.0, 0.0, -0.0, -0.0, -0.0, -0.0, 0.0, 0.0, -0.0, 0.0, 0.0, -0.0, -0.0, -0.0, -0.0, -0.0, 0.0, -0.04, 0.0, 0.0, 0.0, 0.0, -0.0, -0.0, -0.0, -0.0, -0.0, -0.0, -0.0, -0.04], "structure": {"cell_A": [[0.0, 5.276, 0.0], [-11.575, 0.0, 0.0], [0.0, 0.0, 38.4]], "symbols": "Mn Ir Mn Ir Mn Ir Mn Ir Mn Ir Mn Ir Mn Ir Mn Ir Mn Ir Mn Ir Mn Ir Mn Ir Mn Ir Mn Ir Mn Ir Mn Ir Mn Ir Mn Ir Mn Ir Mn Ir Mn Ir Mn Ir Mn Ir Mn Ir Mn Ir Mn Ir Mn Ir B B Al B B Al B B Al B B Al B B Al B B Al B B Al B B Al B B Al B B Al B B Al B B Al B B Al B B Al B B Al B B Al B B Al B B Al B B Al B B Al B B Al B B Al B B Al B B Al B B Al B B Al B B Al B B Al B B Al B B Al B B Al B B Al", "substrate_atoms": 54, "positions_from_the_learned_potential_A": [[-7.72, 4.54, 7.21], [-7.72, 1.9, 7.21], [-5.79, 0.68, 8.53], [-5.79, 3.31, 8.53], [-7.72, 2.09, 9.84], [-7.72, 4.72, 9.84], [-5.79, 3.5, 11.16], [-5.79, 0.86, 11.16], [-7.72, 4.91, 12.48], [-7.72, 2.27, 12.48], [-5.79, 1.04, 13.79], [-5.79, 3.68, 13.79], [-7.72, 2.45, 15.11], [-7.72, 5.09, 15.11], [-5.79, 3.86, 16.42], [-5.79, 1.23, 16.42], [-7.72, 0.0, 17.74], [-7.72, 2.64, 17.74], [-3.86, 4.54, 7.21], [-3.86, 1.9, 7.21], [-1.93, 0.68, 8.53], [-1.93, 3.31, 8.53], [-3.86, 2.09, 9.84], [-3.86, 4.72, 9.84], [-1.93, 3.5, 11.16], [-1.93, 0.86, 11.16], [-3.86, 4.91, 12.48], [-3.86, 2.27, 12.48], [-1.93, 1.04, 13.79], [-1.93, 3.68, 13.79], [-3.86, 2.45, 15.11], [-3.86, 5.09, 15.11], [-1.93, 3.86, 16.42], [-1.93, 1.23, 16.42], [-3.86, 0.0, 17.74], [-3.86, 2.64, 17.74], [0.0, 4.54, 7.21], [0.0, 1.9, 7.21], [-9.65, 0.68, 8.53], [-9.65, 3.31, 8.53], [0.0, 2.09, 9.84], [0.0, 4.72, 9.84], [-9.65, 3.5, 11.16], [-9.65, 0.86, 11.16], [0.0, 4.91, 12.48], [0.0, 2.27, 12.48], [-9.65, 1.04, 13.79], [-9.65, 3.68, 13.79], [0.0, 2.45, 15.11], [0.0, 5.09, 15.11], [-9.65, 3.86, 16.42], [-9.65, 1.23, 16.42], [0.0, 0.0, 17.74], [0.0, 2.64, 17.74], [-10.6, 5.15, 31.19], [-0.47, 4.26, 31.19], [-10.6, 3.38, 29.68], [-10.6, 5.14, 27.93], [-0.47, 4.25, 27.93], [-10.61, 3.38, 26.33], [-10.61, 5.14, 24.69], [-0.48, 4.25, 24.69], [-10.6, 3.37, 23.07], [-10.62, 5.15, 21.56], [-0.48, 4.25, 21.5], [-10.65, 3.96, 19.73], [-1.92, 5.15, 31.19], [-3.37, 4.26, 31.19], [-1.92, 3.38, 29.68], [-1.92, 5.14, 27.93], [-3.37, 4.25, 27.93], [-1.93, 3.38, 26.33], [-1.93, 5.14, 24.69], [-3.37, 4.25, 24.69], [-1.93, 3.38, 23.06], [-1.93, 5.14, 21.45], [-3.37, 4.25, 21.5], [-1.93, 3.99, 19.08], [-0.47, 2.51, 31.19], [-1.92, 1.62, 31.19], [-0.48, 0.75, 29.68], [-0.47, 2.5, 27.93], [-1.92, 1.61, 27.93], [-0.48, 0.74, 26.33], [-0.48, 2.5, 24.69], [-1.93, 1.61, 24.69], [-0.48, 0.74, 23.07], [-0.47, 2.53, 21.54], [-1.93, 1.63, 21.48], [-0.54, 1.13, 19.86], [-4.81, 5.15, 31.19], [-6.26, 4.26, 31.19], [-4.82, 3.38, 29.68], [-4.82, 5.14, 27.93], [-6.26, 4.25, 27.93], [-4.82, 3.38, 26.33], [-4.82, 5.14, 24.69], [-6.27, 4.25, 24.69], [-4.83, 3.37, 23.06], [-4.81, 5.15, 21.56], [-6.25, 4.26, 21.47], [-4.77, 3.95, 19.74], [-3.37, 2.51, 31.19], [-4.81, 1.62, 31.19], [-3.37, 0.75, 29.68], [-3.37, 2.5, 27.93], [-4.81, 1.61, 27.93], [-3.37, 0.74, 26.33], [-3.37, 2.5, 24.69], [-4.82, 1.61, 24.69], [-3.38, 0.74, 23.07], [-3.39, 2.53, 21.54], [-4.82, 1.62, 21.46], [-3.31, 1.14, 19.86], [-7.71, 5.15, 31.19], [-9.15, 4.26, 31.19], [-7.71, 3.38, 29.68], [-7.71, 5.14, 27.93], [-9.15, 4.25, 27.93], [-7.72, 3.38, 26.33], [-7.72, 5.14, 24.69], [-9.16, 4.25, 24.69], [-7.72, 3.37, 23.06], [-7.71, 5.16, 21.47], [-9.18, 4.26, 21.47], [-7.71, 3.54, 19.96], [-6.26, 2.51, 31.19], [-7.71, 1.62, 31.19], [-6.26, 0.75, 29.68], [-6.26, 2.5, 27.93], [-7.71, 1.61, 27.93], [-6.27, 0.74, 26.33], [-6.27, 2.5, 24.69], [-7.72, 1.61, 24.69], [-6.28, 0.74, 23.03], [-6.26, 2.5, 21.4], [-7.71, 1.62, 21.45], [-5.84, 1.44, 19.01], [-9.16, 2.51, 31.19], [-10.6, 1.62, 31.19], [-9.16, 0.75, 29.68], [-9.16, 2.5, 27.93], [-10.6, 1.61, 27.93], [-9.16, 0.74, 26.33], [-9.16, 2.5, 24.69], [-10.61, 1.61, 24.69], [-9.15, 0.74, 23.04], [-9.17, 2.5, 21.4], [-10.61, 1.62, 21.46], [-9.59, 1.45, 19.0]], "relaxed_positions_A": [[-7.72, 4.54, 7.21], [-7.72, 1.9, 7.21], [-5.79, 0.68, 8.53], [-5.79, 3.31, 8.53], [-7.72, 2.09, 9.84], [-7.72, 4.72, 9.84], [-5.79, 3.5, 11.16], [-5.79, 0.86, 11.16], [-7.72, 4.91, 12.48], [-7.72, 2.27, 12.48], [-5.8, 1.04, 13.79], [-5.78, 3.69, 13.8], [-7.72, 2.45, 15.11], [-7.72, 5.08, 15.12], [-5.76, 3.85, 16.47], [-5.78, 1.22, 16.4], [-7.72, -0.08, 17.75], [-7.72, 2.6, 17.8], [-3.86, 4.54, 7.21], [-3.86, 1.9, 7.21], [-1.93, 0.68, 8.53], [-1.93, 3.31, 8.53], [-3.86, 2.09, 9.84], [-3.86, 4.72, 9.84], [-1.93, 3.5, 11.16], [-1.93, 0.86, 11.16], [-3.86, 4.91, 12.48], [-3.86, 2.27, 12.48], [-1.93, 1.05, 13.82], [-1.93, 3.68, 13.78], [-3.87, 2.46, 15.12], [-3.86, 5.1, 15.1], [-1.93, 3.89, 16.38], [-1.93, 1.28, 16.41], [-3.81, 0.04, 17.69], [-3.78, 2.67, 17.9], [0.0, 4.54, 7.21], [0.0, 1.9, 7.21], [-9.65, 0.68, 8.53], [-9.65, 3.31, 8.53], [0.0, 2.09, 9.84], [0.0, 4.72, 9.84], [-9.65, 3.5, 11.16], [-9.65, 0.86, 11.16], [0.0, 4.91, 12.48], [0.0, 2.27, 12.48], [-9.64, 1.04, 13.79], [-9.65, 3.69, 13.8], [0.01, 2.46, 15.12], [0.0, 5.1, 15.1], [-9.68, 3.85, 16.47], [-9.66, 1.22, 16.4], [-0.05, 0.04, 17.69], [-0.07, 2.67, 17.9], [-10.6, 5.11, 31.25], [-0.47, 4.23, 31.25], [-10.61, 3.35, 29.74], [-10.6, 5.11, 28.0], [-0.47, 4.22, 28.0], [-10.61, 3.34, 26.39], [-10.61, 5.11, 24.75], [-0.48, 4.22, 24.75], [-10.6, 3.36, 23.1], [-10.63, 5.16, 21.56], [-0.49, 4.26, 21.55], [-10.55, 4.05, 19.64], [-1.92, 5.11, 31.25], [-3.37, 4.23, 31.25], [-1.92, 3.35, 29.74], [-1.92, 5.11, 28.0], [-3.37, 4.22, 28.0], [-1.93, 3.34, 26.39], [-1.93, 5.11, 24.75], [-3.38, 4.22, 24.75], [-1.93, 3.38, 23.1], [-1.93, 5.14, 21.5], [-3.37, 4.26, 21.55], [-1.93, 3.95, 19.11], [-0.48, 2.48, 31.25], [-1.92, 1.59, 31.25], [-0.48, 0.71, 29.74], [-0.48, 2.47, 28.0], [-1.92, 1.58, 28.0], [-0.48, 0.7, 26.39], [-0.48, 2.47, 24.75], [-1.93, 1.58, 24.75], [-0.48, 0.72, 23.11], [-0.48, 2.53, 21.62], [-1.93, 1.64, 21.59], [-0.53, 1.2, 19.88], [-4.82, 5.11, 31.25], [-6.26, 4.23, 31.25], [-4.82, 3.35, 29.74], [-4.82, 5.11, 28.0], [-6.26, 4.22, 28.0], [-4.82, 3.34, 26.39], [-4.82, 5.11, 24.75], [-6.27, 4.22, 24.75], [-4.83, 3.36, 23.1], [-4.8, 5.16, 21.57], [-6.26, 4.27, 21.53], [-4.88, 4.05, 19.64], [-3.37, 2.48, 31.25], [-4.82, 1.59, 31.25], [-3.37, 0.71, 29.74], [-3.37, 2.47, 28.0], [-4.82, 1.58, 28.0], [-3.38, 0.7, 26.39], [-3.38, 2.47, 24.75], [-4.82, 1.58, 24.75], [-3.38, 0.72, 23.11], [-3.38, 2.53, 21.62], [-4.82, 1.63, 21.56], [-3.33, 1.2, 19.88], [-7.71, 5.11, 31.25], [-9.16, 4.23, 31.25], [-7.71, 3.35, 29.74], [-7.71, 5.11, 28.0], [-9.16, 4.22, 28.0], [-7.72, 3.34, 26.39], [-7.72, 5.11, 24.75], [-9.16, 4.22, 24.75], [-7.72, 3.36, 23.11], [-7.72, 5.16, 21.54], [-9.17, 4.27, 21.53], [-7.72, 3.46, 20.02], [-6.26, 2.48, 31.25], [-7.71, 1.59, 31.25], [-6.27, 0.71, 29.74], [-6.26, 2.47, 28.0], [-7.71, 1.58, 28.0], [-6.27, 0.7, 26.39], [-6.27, 2.47, 24.75], [-7.72, 1.58, 24.75], [-6.28, 0.73, 23.06], [-6.26, 2.5, 21.52], [-7.71, 1.63, 21.55], [-5.82, 1.5, 18.91], [-9.16, 2.48, 31.25], [-10.6, 1.59, 31.25], [-9.16, 0.71, 29.74], [-9.16, 2.47, 28.0], [-10.6, 1.58, 28.0], [-9.16, 0.7, 26.39], [-9.16, 2.47, 24.75], [-10.61, 1.58, 24.75], [-9.15, 0.73, 23.06], [-9.17, 2.5, 21.52], [-10.61, 1.63, 21.56], [-9.61, 1.5, 18.91]], "largest_force_eV_per_A": 0.062}, "notes_on_the_results": {"warnings": ["The joined cell has rearranged, moving an atom of Al in AlB₂ by 1.3 Å, and another search could end elsewhere.", "The crystals have begun to react or mix, and the values include that. These atoms have lost at least half of their shortest bonds to their own crystal, and are bonded to the other: 3 Al of AlB₂ (from B to Ir).", "Alone, the slab of AlB₂ has rearranged, moving an atom of Al by 1.6 Å. Its bare levels are that slab's, and the work is measured against it."]}, "run_times": ["structure search with the learned potential PET-MAD and D3 (150 atoms): 398 s on 16 vCPUs (AMD EPYC).", "r²SCAN+rVV10 relaxation of a slab in our DFT code, 5 runs (54 to 150 atoms): 59 to 1,144 s each on 16 vCPUs (AMD EPYC, Intel Xeon).", "r²SCAN+rVV10 single point of a slab in our DFT code, 2 runs (150 atoms): 432 to 536 s each on 60 vCPUs (Intel Xeon).", "r²SCAN+rVV10 single point of a slab in our DFT code, 3 runs (54 to 96 atoms): 42 to 47 s each on 16 vCPUs (AMD EPYC)."]}